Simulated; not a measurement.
{"material": "amorphous Si₇₄Sr₂₆ oxide", "nominal_atomic_percent": {"O": 63.5, "Si": 27.01, "Sr": 9.49}, "how_its_cells_were_made": "The learned potential PET-MAD-S 1.6 cooled 6 melts of about 100 atoms (starting temperature 3600 to 4400 K) at 80 to 96 K/ps, with its pressure corrected to DFT's, to 45% of their starting temperature, and then to 300 K in a few ps. VASP, in r²SCAN+rVV10 without spin, then relaxed each glass's atoms and volume at 0 K. Springs kept the hot anions from pairing. So fast a quench leaves more disorder than a real glass has, and the composition may really crystallise or unmix.", "cell": "Number 1 of 6. One cell's values scatter about the glass's.", "atoms_in_the_cell": {"O": 63, "Si": 27, "Sr": 9}, "structure": {"method": "A learned potential's quench, last relaxed in r²SCAN+rVV10 by our DFT code.", "cubic_cell_side_angstrom": 11.395, "positions_angstrom": {"O": [[3.58, 2.4, 6.14], [9.84, 2.41, 11.29], [5.24, 6.05, 9.79], [1.5, 0.6, 10.36], [0.56, 9.55, 10.86], [10.73, 10.6, 5.85], [9.07, 1.25, 5.44], [8.76, 10.93, 10.65], [8.21, 4.19, 0.81], [10.57, 4.92, 0.05], [8.5, 0.77, 1.66], [0.2, 4.87, 8.61], [4.98, 10.52, 1.47], [5.08, 3.84, 8.32], [1.17, 6.41, 0.31], [9.69, 6.55, 8.19], [9.36, 0.22, 7.96], [1.52, 2.08, 2.26], [10.17, 9.41, 8.96], [3.2, 4.81, 5.28], [7.82, 6.67, 10.05], [5.63, 10.57, 7.09], [5.83, 3.58, 1.55], [10.39, 2.16, 2.52], [6.73, 6.23, 5.23], [0.4, 0.19, 3.7], [3.36, 0.38, 3.19], [4.41, 9.11, 8.65], [3.28, 9.15, 3.04], [6.34, 6.14, 0.76], [5.64, 3.85, 4.86], [3.16, 2.35, 9.42], [3.88, 1.94, 1.12], [11.06, 0.17, 0.84], [7.19, 5.05, 3.05], [3.69, 2.96, 3.5], [4.67, 5.96, 3.51], [4.97, 10.77, 10.12], [10.33, 7.57, 10.87], [0.65, 2.58, 4.74], [5.98, 8.38, 10.82], [3.36, 8.61, 11.07], [6.79, 8.13, 6.9], [3.07, 9.84, 5.79], [5.35, 1.14, 8.47], [4.96, 6.26, 7.2], [0.43, 6.4, 6.46], [1.97, 6.05, 3.17], [0.62, 7.6, 8.82], [2.19, 10.7, 1.19], [3.04, 7.44, 5.04], [8.8, 4.31, 9.6], [10.06, 9.45, 3.46], [3.09, 11.33, 8.25], [5.45, 2.66, 10.61], [7.4, 5.59, 7.69], [2.92, 5.45, 8.58], [10.3, 6.9, 1.9], [1.14, 1.65, 7.9], [1.02, 9.11, 4.39], [7.58, 9.83, 8.66], [8.1, 10.26, 6.1], [3.66, 4.49, 0.27]], "Si": [[8.48, 5.75, 8.88], [2.67, 8.98, 4.55], [9.36, 3.94, 11.08], [6.49, 6.59, 6.79], [0.36, 1.82, 3.4], [2.17, 1.1, 8.96], [11.14, 10.21, 4.31], [6.35, 6.83, 10.65], [7.0, 9.72, 7.15], [6.02, 5.29, 4.17], [4.04, 3.39, 5.03], [3.14, 6.03, 4.21], [11.29, 6.29, 7.98], [4.6, 3.26, 0.5], [3.55, 10.5, 2.11], [9.91, 1.32, 1.14], [9.31, 11.36, 6.33], [11.16, 8.53, 9.85], [11.0, 6.46, 0.54], [4.59, 9.16, 10.29], [8.98, 10.52, 9.12], [6.9, 4.79, 1.47], [3.1, 1.84, 2.53], [4.78, 2.47, 9.11], [4.5, 5.35, 8.51], [4.72, 10.91, 8.43], [1.04, 10.96, 0.11]], "Sr": [[8.04, 2.15, 3.69], [1.57, 4.33, 10.44], [2.04, 0.57, 5.89], [11.2, 6.95, 4.08], [3.3, 6.81, 1.15], [1.35, 3.82, 6.77], [6.55, 0.41, 0.14], [2.76, 7.85, 7.51], [9.43, 9.34, 1.2]]}}, "density": {"method": "The volume that VASP's r²SCAN+rVV10 gave after the learned potential's quench.", "known_error": "It was 4% from the measured density (root mean square) in 45 oxide glasses and dense films.", "g_per_cm3": 2.87}, "thermal_conductivity": {"method": "Calculated by the harmonic theory of Allen and Feldman, in r²SCAN+rVV10 without spin, by our plane-wave PAW DFT code. That relaxed the cell's atoms again at its volume, to 0.003 eV/Å, and found its force constants by perturbation theory, at 500 eV and Γ. They were interpolated to 4×4×4 wavevectors, with the long-ranged forces of the Born charges. A mode's diffusivity sums its couplings to the others by the heat flux, and we gave that sum's delta function a Gaussian's standard deviation of 1.4 meV, which is four spacings of the lower half of the modes. The modes have Bose–Einstein statistics, and the structure is frozen at every temperature. Anharmonicity, the long free paths of sound waves, any electrons' heat and a film's interfaces are left out.", "known_error": "It usually reads low, and it failed its check on films. For about 55 bulk oxide glasses at room temperature, it gave a median 0.8 of the measured value, and 0.65 to 1.1 for eight in ten. About a quarter of those were measured as diffusivities, which we multiplied by our own heat capacities. For 19 oxide and nitride films the median was 0.8 too, but that range was 0.5 to 1.6, and it predicted the changes between one laboratory's films no better than assuming none. In–Zn and In–Ga–Zn oxides read 0.45 to 0.75, and no oxide of Hf or Zr could be checked. Other temperatures are nearly unchecked, and the cold values can be much lower still, as Si₃N₄'s was at 100 K.", "at_300_k_w_per_m_k": 0.662, "along_x_y_and_z_at_300_k_w_per_m_k": [0.586, 0.731, 0.668], "by_temperature_w_per_m_k": {"100 K": 0.347, "150 K": 0.468, "200 K": 0.553, "250 K": 0.615, "300 K": 0.662, "400 K": 0.728, "500 K": 0.77, "600 K": 0.798}}, "dielectric_response": {"method": "Perturbation theory in r²SCAN+rVV10 by our DFT code, on a shifted 2×2×2 mesh, with the ions' part from the harmonic modes at Γ. One soft mode can dominate that part in a cell.", "known_error": "These weren't themselves checked against measurements. In 356 oxide cells both constants were a median 2% above those of a method in VASP, whose static constant erred by about 25% against measured oxides. That one was 1.6 to 1.8 times too high for five of nine films with much La or Zr, and only 0.4 to 0.6 of the four highest measured constants, those of Nb₂O₅, SrTa₂O₆, LaLuO₃ and a bismuth borate.", "electronic_dielectric_constant": 2.38, "static_dielectric_constant": 6.22, "mean_born_charges_e": {"O": -1.68, "Si": 3.13, "Sr": 2.39}}, "run_times": ["r²SCAN+rVV10 relaxation, perturbation theory with a field and Allen–Feldman sums in our DFT code (99 atoms): 512 s on 16 vCPUs (AMD EPYC)."]}